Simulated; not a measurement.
{"material": "Nb(110) on N-ended Ti₃AlN(001) (antiperovskite structure)", "family": "metal films on conducting carbides and nitrides", "design": {"metal": "Nb(110)", "substrate": "Ti3AlN(001):N"}, "interface": "Nb(110) on N-ended Ti₃AlN(001) (antiperovskite structure)", "metal_structure": "bcc", "model": "A clean film on a clean face, at 0 K. It is strained to a common cell with at least six of its atoms to a layer, and never to a smaller one or a multiple of that, even where the two lattices match, so it usually meets the face at many different sites. The work of adhesion is the work to part them, or twice the metal's surface energy if that is less. The contact angle follows from it by the Young–Dupré equation.", "method": "r²SCAN+rVV10 with PAW at 450 eV, in the DFT code. The learned potential PET-MAD searched for the face's reconstruction and the film's placing, and DFT relaxed the lowest that it found, with the ceramic's lower half held and the film's outer layers rigid. There is no dipole correction. Each material's crystal and surface energy, and an insulator's band edges, were calculated once beforehand, and aren't among this design's timed runs.", "check_against_measurements": {"summary": "The work of adhesion was compared with published wetting, mostly read at second hand (Samsonov 1980, Xiao 1996, Nicholas 1998, Frage 2002, and others). Nearly all is of liquid drops, whose works were divided by 0.78, the median ratio of the liquids' measured tensions to the calculated surface energies. Only six pairs on these crystals were scored, too few for a verdict. Changes between Ag, Cu, Co and Ni on TiN were 0.89 J/m² off, against 1.68 for predicting none. The one change of substrate was 2.7 J/m² off, against a single doubtful angle for Co on ZrN, so the least change is supported only for a change of metal. On TiN and TiC, Ag, Cu, Co and Sn came out 0.5 to 1.2 J/m² too high. Pairs that reacted in the laboratory or were disputed were left out, though some are allowed here, such as Co on TiC. The angle was not scored, and the height is unchecked. Those six are all on the rock salt structure. Two that were found later, Cu on Mo₂C and Ag on Ti₂SnC, were missed by 0.1 and 0.2 J/m². The second was calculated to wet fully, so its value is just twice silver's surface energy. The other structures are unchecked, as are films of Sb, Bi and compounds.", "properties": {"work of adhesion": {"bar": "missed, with an error in a change of 1.30 J/m² where at most 0.45 was allowed, on 4 independent changes where 8 were needed", "least_change_taken_as_resolved": "1.5 J/m²"}}}, "warnings": ["This face's ending names its highest atoms, or an ionic crystal's highest cation, which needn't make up its whole outer plane."], "work_of_adhesion_J_per_m2": 3.54, "work_to_part_J_per_m2": 3.54, "work_to_part_before_sides_relax_J_per_m2": 4.36, "work_to_part_by_PET_MAD_J_per_m2": 3.27, "given_back_as_sides_relax_J_per_m2": {"film": 0.3, "ceramic": 0.52}, "contact_angle_degrees": 65, "metal_surface_energy_J_per_m2": 2.48, "ceramic_surface_energy_mean_of_both_faces_J_per_m2": 2.02, "first_layer_above_highest_ceramic_atom_angstrom": 2.13, "first_layer_to_nearest_ceramic_atom": {"Nb–Ti": {"least_angstrom": 2.62, "mean_angstrom": 2.71, "film_atoms": 9, "film_atoms_near_the_least": 9, "near_means_within_angstrom": 0.35}, "Nb–Al": {"least_angstrom": 4.51, "mean_angstrom": 4.84, "film_atoms": 9, "film_atoms_near_the_least": 4, "near_means_within_angstrom": 0.35}, "Nb–N": {"least_angstrom": 2.23, "mean_angstrom": 2.87, "film_atoms": 9, "film_atoms_near_the_least": 4, "near_means_within_angstrom": 0.35}}, "in_the_top_angstrom_of_a_cell_of_the_bare_face": "1 N and 2 Ti", "area_angstrom2": 67.4, "film_principal_strains": [0.017, -0.0412], "angle_as_laid_between_film_shortest_in_plane_bond_and_face_shortest_repeat_degrees": 0.0, "k_mesh": [3, 3, 1], "crystals": ["Ti₃AlN is indexed in Pm-3m, with a = 4.105 Å, as DFT relaxed it. It started from the Materials Project's entry mp-10675, which PET-MAD relaxed first."], "structure_relaxed_by_PET_MAD": {"cell_angstrom": [[8.209, 0.0, 0.0], [0.0, 8.209, 0.0], [0.0, 0.0, 26.761]], "elements": ["Ti", "Ti", "Ti", "Ti", "Al", "Al", "Al", "Al", "Ti", "Ti", "Ti", "Ti", "Ti", "Ti", "Ti", "Ti", "N", "N", "N", "N", "Ti", "Ti", "Ti", "Ti", "Al", "Al", "Al", "Al", "Ti", "Ti", "Ti", "Ti", "Ti", "Ti", "Ti", "Ti", "N", "N", "N", "N", "Nb", "Nb", "Nb", "Nb", "Nb", "Nb", "Nb", "Nb", "Nb", "Nb", "Nb", "Nb", "Nb", "Nb", "Nb", "Nb", "Nb", "Nb", "Nb", "Nb", "Nb", "Nb", "Nb", "Nb", "Nb", "Nb", "Nb", "Nb", "Nb", "Nb", "Nb", "Nb", "Nb", "Nb", "Nb", "Nb"], "positions_angstrom": [[2.052, 2.053, 5.5], [2.052, 6.157, 5.5], [6.157, 2.053, 5.5], [6.157, 6.157, 5.5], [0.0, 0.001, 5.521], [0.0, 4.105, 5.521], [4.105, 0.001, 5.521], [4.105, 4.105, 5.521], [2.052, 0.0, 7.528], [2.052, 4.105, 7.528], [6.157, 0.0, 7.528], [6.157, 4.105, 7.528], [0.0, 2.052, 7.528], [0.0, 6.157, 7.528], [4.105, 2.052, 7.528], [4.105, 6.157, 7.528], [2.052, 2.052, 7.528], [2.052, 6.157, 7.528], [6.157, 2.052, 7.528], [6.157, 6.157, 7.528], [2.086, 1.956, 9.602], [2.106, 6.266, 9.616], [6.128, 1.965, 9.601], [6.125, 6.249, 9.643], [-0.001, -0.014, 9.473], [-0.004, 4.114, 9.457], [4.105, 0.003, 9.582], [4.122, 4.124, 9.591], [2.535, 8.219, 11.977], [1.763, 4.159, 11.445], [5.65, 8.259, 11.876], [6.493, 4.061, 11.505], [0.04, 1.552, 11.655], [0.002, 6.612, 11.694], [4.091, 2.458, 11.825], [4.172, 5.735, 11.872], [2.023, 2.11, 11.689], [2.059, 6.169, 11.722], [6.207, 2.039, 11.699], [6.244, 6.162, 11.878], [4.13, 3.993, 14.157], [1.506, 2.85, 13.808], [6.71, 2.183, 13.848], [4.123, 6.79, 14.347], [1.538, 5.791, 13.862], [6.852, 4.964, 13.968], [4.098, 1.176, 14.314], [1.262, 8.47, 14.306], [6.868, 7.617, 14.146], [5.546, 3.042, 16.505], [2.736, 2.148, 16.557], [0.009, 1.242, 16.498], [5.524, 5.728, 16.562], [2.727, 4.838, 16.508], [0.047, 3.935, 16.416], [5.532, 8.518, 16.58], [2.744, 7.568, 16.601], [0.003, 6.636, 16.475], [4.136, 3.935, 18.931], [1.4, 3.023, 18.931], [6.873, 2.111, 18.931], [4.136, 6.672, 18.931], [1.4, 5.759, 18.931], [6.873, 4.847, 18.931], [4.136, 1.198, 18.931], [1.4, 8.496, 18.931], [6.873, 7.584, 18.931], [5.504, 3.023, 21.261], [2.768, 2.111, 21.261], [0.032, 1.199, 21.261], [5.504, 5.759, 21.261], [2.768, 4.847, 21.261], [0.032, 3.935, 21.261], [5.504, 8.496, 21.261], [2.768, 7.584, 21.261], [0.032, 6.672, 21.261]]}, "structure_relaxed_by_DFT": {"cell_angstrom": [[8.209, 0.0, 0.0], [0.0, 8.209, 0.0], [0.0, 0.0, 26.761]], "elements": ["Ti", "Ti", "Ti", "Ti", "Al", "Al", "Al", "Al", "Ti", "Ti", "Ti", "Ti", "Ti", "Ti", "Ti", "Ti", "N", "N", "N", "N", "Ti", "Ti", "Ti", "Ti", "Al", "Al", "Al", "Al", "Ti", "Ti", "Ti", "Ti", "Ti", "Ti", "Ti", "Ti", "N", "N", "N", "N", "Nb", "Nb", "Nb", "Nb", "Nb", "Nb", "Nb", "Nb", "Nb", "Nb", "Nb", "Nb", "Nb", "Nb", "Nb", "Nb", "Nb", "Nb", "Nb", "Nb", "Nb", "Nb", "Nb", "Nb", "Nb", "Nb", "Nb", "Nb", "Nb", "Nb", "Nb", "Nb", "Nb", "Nb", "Nb", "Nb"], "positions_angstrom": [[2.052, 2.053, 5.5], [2.052, 6.157, 5.5], [6.157, 2.053, 5.5], [6.157, 6.157, 5.5], [0.0, 0.001, 5.521], [0.0, 4.105, 5.521], [4.105, 0.001, 5.521], [4.105, 4.105, 5.521], [2.052, 0.0, 7.528], [2.052, 4.105, 7.528], [6.157, 0.0, 7.528], [6.157, 4.105, 7.528], [0.0, 2.052, 7.528], [0.0, 6.157, 7.528], [4.105, 2.052, 7.528], [4.105, 6.157, 7.528], [2.052, 2.052, 7.528], [2.052, 6.157, 7.528], [6.157, 2.052, 7.528], [6.157, 6.157, 7.528], [2.092, 1.954, 9.573], [2.096, 6.271, 9.589], [6.125, 1.954, 9.582], [6.127, 6.251, 9.613], [-0.001, -0.009, 9.452], [-0.011, 4.103, 9.464], [4.104, 0.001, 9.531], [4.116, 4.117, 9.566], [2.528, 8.196, 11.904], [1.753, 4.156, 11.463], [5.651, 8.274, 11.847], [6.491, 4.062, 11.55], [0.036, 1.567, 11.631], [-0.016, 6.634, 11.691], [4.083, 2.458, 11.792], [4.17, 5.732, 11.812], [2.019, 2.088, 11.642], [2.056, 6.167, 11.673], [6.192, 2.045, 11.661], [6.232, 6.177, 11.802], [4.152, 4.006, 14.07], [1.497, 2.874, 13.805], [6.685, 2.181, 13.831], [4.149, 6.813, 14.247], [1.569, 5.812, 13.832], [6.902, 4.966, 13.969], [4.044, 1.164, 14.222], [1.222, 8.502, 14.236], [6.858, 7.618, 14.098], [5.538, 3.062, 16.424], [2.759, 2.151, 16.482], [0.018, 1.253, 16.456], [5.501, 5.731, 16.495], [2.742, 4.823, 16.432], [0.049, 3.935, 16.352], [5.525, 8.521, 16.498], [2.718, 7.575, 16.516], [-0.006, 6.633, 16.424], [4.133, 3.937, 18.819], [1.397, 3.025, 18.819], [6.87, 2.113, 18.819], [4.133, 6.674, 18.819], [1.397, 5.762, 18.819], [6.87, 4.85, 18.819], [4.133, 1.201, 18.819], [1.397, 8.498, 18.819], [6.87, 7.586, 18.819], [5.502, 3.025, 21.149], [2.765, 2.113, 21.149], [0.029, 1.201, 21.149], [5.502, 5.762, 21.149], [2.765, 4.85, 21.149], [0.029, 3.937, 21.149], [5.502, 8.498, 21.149], [2.765, 7.586, 21.149], [0.029, 6.674, 21.149]]}, "run_times": ["search of a film's placings with PET-MAD (76 atoms): 75 s on 16 vCPUs (AMD EPYC).", "r²SCAN+rVV10 relaxation of a slab, 5 runs (36 to 76 atoms): 44 to 180 s each on 16 vCPUs (AMD EPYC, Intel Xeon)."]}